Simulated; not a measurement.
{"formula": "ScF3", "space_group": "R-3c", "property": "Seebeck coefficient against doping and temperature", "of": {"carriers": "holes"}, "method": {"name": "Boltzmann equation at a constant relaxation time, on r²SCAN's bands with spin–orbit coupling", "program": "The DFT code and BoltzTraP2 26.3.1", "known_error": "In our only tests with gaps over 1 eV in r²SCAN, on three oxides and TiCoSb, whose gaps reach 2.2 eV, it fell short of all 14 measured coefficients, typically by a third."}, "notes": ["BoltzTraP2 interpolated the bands from 179 k-points that symmetry leaves distinct, and misses further points near the edges by about 1 meV.", "Each mass is that of one parabolic band with as many holes and the same conductivity or Seebeck coefficient.", "The values without an axis are for grains of all orientations side by side.", "While one sign of carrier conducts, the coefficient depends on how the relaxation time changes with energy, and not on its length. The second set of values has scattering in proportion to the density of states, which in doped crystals missed measurements by more, nearly always falling short, and sometimes had the wrong sign.", "Doping only moves the Fermi level in the static crystal's bands, which is crude at 10²¹ per cm³. Phonon drag and polarons are left out, and whether the crystal can be so doped or so heated isn't calculated.", "The remaining notes are on the crystal's structure and ground state.", "The gap of a halide in r²SCAN is typically 25 to 35% too narrow, by our tests."], "caution": "Some of these results are doubtful; see the notes after them.", "values": {"net_doping_per_cm3": [1e+18, 1e+19, 1e+20, 1e+21], "seebeck_coefficient_microvolt_per_K": {"300 K": [838, 640, 441, 244], "600 K": [888, 690, 491, 292], "900 K": [918, 720, 522, 323]}, "seebeck_coefficient_with_scattering_by_density_of_states_microvolt_per_K": {"300 K": [808, 609, 413, 225], "600 K": [876, 678, 479, 282], "900 K": [906, 708, 510, 312]}, "seebeck_coefficient_by_axis_microvolt_per_K": {"a": {"300 K": [840, 642, 443, 245], "600 K": [889, 690, 492, 293], "900 K": [919, 721, 522, 324]}, "c": {"300 K": [834, 636, 438, 240], "600 K": [887, 689, 490, 291], "900 K": [918, 720, 521, 323]}}, "conductivity_over_relaxation_time_1e18_per_ohm_m_s": {"300 K": [0.0054, 0.054, 0.54, 5.4], "600 K": [0.005, 0.05, 0.5, 5.0], "900 K": [0.0045, 0.045, 0.45, 4.5]}, "conductivity_over_relaxation_time_by_axis_1e18_per_ohm_m_s": {"a": {"300 K": [0.0054, 0.054, 0.54, 5.4], "600 K": [0.0051, 0.051, 0.51, 5.0], "900 K": [0.0046, 0.046, 0.46, 4.5]}, "c": {"300 K": [0.0054, 0.054, 0.54, 5.4], "600 K": [0.005, 0.05, 0.5, 4.9], "900 K": [0.0044, 0.045, 0.44, 4.4]}}, "fermi_level_below_the_valence_band_top_eV": {"300 K": [-0.18, -0.12, -0.06, 0.0], "600 K": [-0.42, -0.3, -0.18, -0.06], "900 K": [-0.67, -0.49, -0.32, -0.13]}, "conductivity_mass_in_electron_masses": {"300 K": [5.2, 5.2, 5.2, 5.2], "600 K": [5.6, 5.6, 5.6, 5.6], "900 K": [6.2, 6.2, 6.2, 6.3]}, "seebeck_mass_in_electron_masses": {"300 K": [14, 14, 14, 14], "600 K": [11, 11, 11, 10], "900 K": [9.0, 9.0, 9.0, 8.8]}, "highest_power_factor_over_relaxation_time_1e10_W_per_m_K2_s": {"300 K": 32, "600 K": 43, "900 K": 47}, "doping_at_that_power_factor_per_cm3": {"300 K": 1e+21, "600 K": 1e+21, "900 K": 1e+21}, "seebeck_coefficient_at_that_power_factor_microvolt_per_K": {"300 K": 244, "600 K": 292, "900 K": 323}, "gap_of_these_bands_eV": 7.06}, "structure": {"cell": {"a": 5.622, "c": 13.968}, "sites": [["Sc", "6b", 0, 0, 0], ["F", "18e", 0.4516, 0, 0.25]], "relaxed_in": "r²SCAN", "starting_structure": "a calculated one from the Materials Project"}, "ground_state": {"method": "r²SCAN", "program": "dft", "energy_above_hull_meV_per_atom": 0, "magnetic_order": "none"}, "notes_on_the_results": {"notes": ["The holes are so heavy that they may hop rather than move in bands, which the calculation assumes.", "The bands have a gap of 7.06 eV, against a gap of 7.08 eV without spin–orbit coupling.", "Within 0.3 eV of their top, the valence bands have maxima at Γ (one valley), at Γ (one valley, 0.02 eV lower) and at Γ (one valley, 0.07 eV lower).", "The highest power factor is sought among the dopings of 10¹⁷ to 10²¹ per cm³ that give the coefficient the carriers' own sign, and leave the Fermi level within 0.5 eV of the gap. At 300, 600 and 900 K it is still rising at one of those limits."]}, "run_times": {"this_property": ["r²SCAN+SOC single point with band energies, 2 runs (8 atoms, 4×4×4 k-mesh): 5 s (bands at 44 k-points) and 9 s (bands at 155 k-points) on 16 vCPUs (AMD EPYC).", "BoltzTraP2, band interpolation and Boltzmann transport (8 atoms, 17 bands, 179 irreducible k-points): 8 s on 4 vCPUs (Intel Xeon).", "BoltzTraP2, band interpolation and search for valleys (8 atoms, 17 bands, 179 irreducible k-points): 3 s on 4 vCPUs (Intel Xeon).", "Together these used 4.5 vCPU-minutes."]}}